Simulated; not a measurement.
{"formula": "Sc2O3", "space_group": "Ia-3", "property": "a dopant's or impurity's charge states, levels and formation energy", "of": {"defect": "Bi on Sc's site", "site": ["Sc", "8a", 0, 0, 0]}, "series": ["Guests on Sc's site in Sc2O3 (Ia-3)", "Bi on Sc's site in different crystals"], "results": {"r²SCAN": {"method": {"name": "r²SCAN supercell at one k-point, searched from several starting structures in PBEsol, corrected for its size, and set against HSE06's band edges, with the energies of the states that are stable or nearly so from a larger supercell of 160 atoms", "program": "VASP 6.6.1 for the supercells and the alignment of the band edges, and our DFT code for the host's permittivities, gap in HSE06 and competing phases, with our own scripts for the search, the relaxations and the size correction", "known_error": "As it's run here, against 16 measured levels of s and p elements on a site (12 in Si or Ge), this method was 0.09 eV off on average, or 7% of the gap (34% at worst), where guessing mid-gap is 31% off. That passed our mark. It gave no value for 2 more. The tests of the method as it's run here weren't blind: the calculation, and our rules for which values count, were refined after results on those cases had been seen, though nothing was fitted to them. Formation energies were checked only for 8 interstitial 3d metals in Si, and were 0.43 eV (16%) from measured ones on average, and mostly too low.", "formation_energies": "They are VASP's, all raised by 0.06 eV, which is our DFT code's difference from it on single points at a charge of 0, each with its own elements. That is because VASP's PAW files here are lighter. At a charge of +2 the shifted energy still lies about 0.16 eV above our DFT code's."}, "values": {"host_band_gap_in_HSE06_eV": 5.69, "stable_charges": [2, 0, -2], "further_charges_may_be_stable": true, "transition_levels": [{"charges": "+2/0", "above_valence_band_eV": 1.9, "below_conduction_band_eV": 3.79}, {"charges": "0/-2", "above_valence_band_eV": 4.88, "below_conduction_band_eV": 0.81}], "formation_energy_with_fermi_level_at_valence_band_top_eV": {"+2": -2.76, "+1": -0.79, "0": 1.04, "-1": 5.95, "-2": 10.81}, "formation_energy_with_fermi_level_in_mid_gap_eV": 1.04, "growth_for_these_energies": {"favours_the_defect": "most", "chemical_potentials_from_elements_at_0_K_eV": {"Bi": -1.56, "Sc": -8.01}, "in_equilibrium_with": ["solid Bi₂O₃ from the Materials Project"]}}, "bader_charges": {"method": "Bader's partition of r²SCAN's density in our DFT code, on VASP's structures and spins, in units of e. They are usually much smaller than formal charges.", "by_the_cell's_charge": {"+2": {"guest": 2.63, "atom_that_it_replaces": 2.1, "nearest_neighbours": [{"element": "O", "count": 6, "mean_charge": -1.29, "in_the_perfect_crystal": -1.4}]}, "0": {"guest": 1.93, "atom_that_it_replaces": 2.1, "nearest_neighbours": [{"element": "O", "count": 6, "mean_charge": -1.36, "in_the_perfect_crystal": -1.4}]}, "−2": {"guest": 0.95, "atom_that_it_replaces": 2.1, "nearest_neighbours": [{"element": "O", "count": 6, "mean_charge": -1.36, "in_the_perfect_crystal": -1.4}]}}}, "second_code": {"method": "Our DFT code repeated the stable states in r²SCAN as single points on VASP's structures and spins, with its own PAW files and its own energies of the elements. It then searched each for a lower electronic state, with the spin free and the atoms held. The structures, the band edges, any change in a larger supercell and any hydrogen-like estimate are taken from the first calculation, so those aren't checked.", "levels_above_valence_band": {"(+2/0)": {"VASP_eV": 1.9, "dft_eV": 1.98, "difference_as_percent_of_the_gap": 1.4}, "(0/−2)": {"VASP_eV": 4.88, "dft_eV": 4.84, "difference_as_percent_of_the_gap": -0.7}}, "formation_energy_from_the_elements_in_mid_gap": {"VASP_eV": 7.43, "dft_eV": 7.49, "difference_as_percent": 0.8}, "search_by_charge": {"+2": "It found no state more than 0.05 eV lower.", "0": "It found no state more than 0.05 eV lower.", "−2": "It found no state more than 0.05 eV lower."}}, "g0w0": {"method": "Our DFT code ran G₀W₀ from r²SCAN, without spin–orbit coupling, on the host's own cell, with a k-mesh of 2×2×2, and on the defect's closed shells, with the supercell's 80 sites and one k-point. A closed shell's quasiparticle gives the level with the atoms held, and our own code corrects that for the cell's size, taking its charge as a point. VASP's energy of the relaxation that follows is added where an electron leaves, and subtracted where one arrives. A level that takes several electrons at once is the mean of its steps. These levels weren't converged in the cell's size or checked against measurements, and a d or f level can depend strongly on the functional from which G₀W₀ starts.", "host's_gap_eV": 6.34, "levels": {"(+2/0)": {"r²SCAN's_level_as_percent_of_HSE06's_gap": 33, "G₀W₀'s_level_above_its_valence_band_eV": 2.04, "as_percent_of_its_gap": 32, "steps": [{"from_charge": 2, "to_charge": 1, "change_in_a_larger_supercell_eV": -0.01}, {"from_charge": 0, "to_charge": 1, "change_in_a_larger_supercell_eV": -0.01}]}, "(0/−2)": {"r²SCAN's_level_as_percent_of_HSE06's_gap": 86, "G₀W₀'s_level_above_its_valence_band_eV": 5.28, "as_percent_of_its_gap": 83, "steps": [{"from_charge": 0, "to_charge": -1, "change_in_a_larger_supercell_eV": -0.06}, {"from_charge": -2, "to_charge": -1, "change_in_a_larger_supercell_eV": -0.09}]}}}}, "HSE06": {"method": {"name": "HSE06 supercell at one k-point, with the atoms relaxed from where r²SCAN left them after a search in PBEsol, and corrected for its size, with r²SCAN's changes of energy in a larger supercell of 160 atoms", "program": "Our DFT code, after the semilocal runs in VASP 6.6.1, with our own scripts for the search, the relaxations and the size correction", "known_error": "As it's run here, against 18 measured levels of s and p elements on a site (13 in Si or Ge), this method was 0.08 eV off on average, or 9% of the gap (36% at worst), and mostly too high, where guessing mid-gap is 32% off. That passed our mark. The tests of the method as it's run here weren't blind: the calculation, and our rules for which values count, were refined after results on those cases had been seen, though nothing was fitted to them."}, "values": {"host_band_gap_eV": 5.71, "stable_charges": [2, 0, -2], "further_charges_may_be_stable": true, "transition_levels": [{"charges": "+2/0", "above_valence_band_eV": 2.06, "below_conduction_band_eV": 3.65}, {"charges": "0/-2", "above_valence_band_eV": 4.94, "below_conduction_band_eV": 0.77}]}}, "DD-RSH-CAM": {"method": {"name": "DD-RSH-CAM supercell at one k-point, with the atoms relaxed from where r²SCAN left them after a search in PBEsol, and corrected for its size, with r²SCAN's changes of energy in a larger supercell of 160 atoms", "program": "Our DFT code, after the semilocal runs in VASP 6.6.1, with our own scripts for the search, the relaxations and the size correction", "known_error": "As it's run here, against 16 measured levels of s and p elements on a site (13 in Si or Ge), this method was 0.10 eV off on average, or 10% of the gap (42% at worst), and mostly too high, where guessing mid-gap is 31% off. That passed our mark. It gave no value for 2 more. The tests of the method as it's run here weren't blind: the calculation, and our rules for which values count, were refined after results on those cases had been seen, though nothing was fitted to them."}, "values": {"host_band_gap_eV": 7.28, "stable_charges": [2, 0, -2], "further_charges_may_be_stable": true, "transition_levels": [{"charges": "+2/0", "above_valence_band_eV": 2.99, "below_conduction_band_eV": 4.29}, {"charges": "0/-2", "above_valence_band_eV": 5.84, "below_conduction_band_eV": 1.44}]}}}, "formation_energy_from_the_elements_in_mid_gap": {"about": "The guest comes from its element at 0 K, and any atom that it replaces returns to its own, so no compound limits their chemical potentials. The Fermi level is in the middle of HSE06's gap, and each method has its own lowest charge there. The elements have r²SCAN's structures and magnetic orders in each method, but for weak moments and moves worth under 0.05 eV, and any change that r²SCAN found in a larger supercell is added in each. Unless it's noted otherwise, the r²SCAN and rev-vdW-DF2 values are VASP's, shifted by our DFT code's difference from it on single points in r²SCAN. The HSE06 value comes from the same code and supercells as its levels, with no dispersion forces. The rev-vdW-DF2 value comes from single points in VASP on r²SCAN's structures and spins, at each charge within 0.5 eV of the lowest in r²SCAN. HSE06's and rev-vdW-DF2's formation energies haven't been checked against measurements. HSE06's value rests on elemental Sc, and a hybrid is poorly suited to a metal with partly filled d bands.", "r²SCAN": {"program": "VASP, shifted towards our DFT code", "charge": 0, "energy_eV": 7.49}, "HSE06": {"program": "our DFT code", "charge": 0, "energy_eV": 7.68, "by_charge_with_fermi_level_at_valence_band_top_eV": {"+2": 3.55, "0": 7.68, "−2": 17.57}}, "rev-vdW-DF2": {"program": "VASP, shifted towards our DFT code", "charge": 0, "energy_eV": 7.0}, "agreement": {"on_the_sign": "they agree", "spread_eV": 0.68, "spread_as_percent_of_the_mean_size": 9}}, "explaining_quantities": {"about": "These are for the first supercell, and the charges that came out stable, except those whose energy is only an estimate. Each functional relaxes from the last one's structure, and stops once it's predicted to gain under 8 meV more (16 in r²SCAN, after its first step), so distances may be a few hundredths of an Å off its own minimum, or still the last one's. One k-point can split bonds that should be equal, by as much as 6% for a soft centre in a narrow gap, and so a splitting of that size doesn't show a real distortion. A guest's move off its site may be false too. Orbitals are Kohn–Sham ones at the supercell's one k-point, which misses the band edges, and count from that functional's own valence-band top with no correction for the cell's charge, so they aren't transition levels. The nearest atoms needn't all be bonded.", "host_band_edges_on_r²SCAN's_structure_with_the_mean_potentials_aligned": {"r²SCAN": {"valence_band_top_eV": 0.0, "conduction_band_bottom_eV": 4.45}, "HSE06": {"valence_band_top_eV": -0.68, "conduction_band_bottom_eV": 5.02}}, "host_static_permittivity_in_r²SCAN_principal_values": [15.6, 15.6, 15.6], "r²SCAN": {"moments_and_shares": "within VASP's atomic spheres", "nearest_atoms_of_the_replaced_atom_Å": {"O": [2.12, 2.12, 2.12, 2.12, 2.12, 2.12]}, "by_charge": {"+2": {"nearest_atoms_Å": {"O": [2.09, 2.09, 2.09, 2.1, 2.1, 2.1]}, "guest_off_its_site_Å": 0.01, "largest_move_of_a_host_atom_Å": 0.08, "the_cell's_moment_μB": 0, "highest_filled_orbital": {"eV": -0.16, "percent_on_the_guest": 0}, "lowest_empty_orbital": {"eV": 2.25, "percent_on_the_guest": 30}}, "0": {"no_atom_moved_in_this_functional": true, "nearest_atoms_Å": {"O": [2.31, 2.31, 2.31, 2.31, 2.32, 2.32]}, "guest_off_its_site_Å": 0.02, "largest_move_of_a_host_atom_Å": 0.22, "the_cell's_moment_μB": 0, "highest_filled_orbital": {"eV": 0.93, "percent_on_the_guest": 21}, "lowest_empty_orbital": {"eV": 4.56, "percent_on_the_guest": 23}}, "-2": {"no_atom_moved_in_this_functional": true, "nearest_atoms_Å": {"O": [2.29, 2.3, 2.3, 2.66, 2.67, 2.68]}, "guest_off_its_site_Å": 0.58, "largest_move_of_a_host_atom_Å": 0.4, "the_cell's_moment_μB": 0, "highest_filled_orbital": {"eV": 3.44, "percent_on_the_guest": 42}, "lowest_empty_orbital": {"eV": 4.73, "percent_on_the_guest": 0}}}}, "HSE06": {"moments_and_shares": "Hirshfeld's and Voronoi's, in our DFT code", "nearest_atoms_of_the_replaced_atom_Å": {"O": [2.12, 2.12, 2.12, 2.12, 2.12, 2.12]}, "by_charge": {"+2": {"nearest_atoms_Å": {"O": [2.08, 2.08, 2.08, 2.08, 2.08, 2.09]}, "guest_off_its_site_Å": 0.01, "largest_move_of_a_host_atom_Å": 0.08, "the_cell's_moment_μB": 0, "highest_filled_orbital": {"eV": -0.17, "percent_on_the_guest": 0}, "lowest_empty_orbital": {"eV": 3.63, "percent_on_the_guest": 24}}, "0": {"nearest_atoms_Å": {"O": [2.29, 2.29, 2.3, 2.3, 2.3, 2.3]}, "guest_off_its_site_Å": 0.01, "largest_move_of_a_host_atom_Å": 0.21, "the_cell's_moment_μB": 0, "highest_filled_orbital": {"eV": 1.32, "percent_on_the_guest": 19}, "lowest_empty_orbital": {"eV": 5.74, "percent_on_the_guest": 25}}, "-2": {"nearest_atoms_Å": {"O": [2.28, 2.28, 2.28, 2.74, 2.75, 2.75]}, "guest_off_its_site_Å": 0.61, "largest_move_of_a_host_atom_Å": 0.39, "the_cell's_moment_μB": 0, "highest_filled_orbital": {"eV": 3.79, "percent_on_the_guest": 37}, "lowest_empty_orbital": {"eV": 5.99, "percent_on_the_guest": 0}}}}, "DD-RSH-CAM": {"moments_and_shares": "Hirshfeld's and Voronoi's, in our DFT code", "nearest_atoms_of_the_replaced_atom_Å": {"O": [2.12, 2.12, 2.12, 2.12, 2.12, 2.12]}, "by_charge": {"+2": {"nearest_atoms_Å": {"O": [2.07, 2.07, 2.07, 2.07, 2.07, 2.07]}, "guest_off_its_site_Å": 0.0, "largest_move_of_a_host_atom_Å": 0.08, "the_cell's_moment_μB": 0, "highest_filled_orbital": {"eV": -0.18, "percent_on_the_guest": 0}, "lowest_empty_orbital": {"eV": 5.08, "percent_on_the_guest": 25}}, "0": {"nearest_atoms_Å": {"O": [2.3, 2.3, 2.3, 2.3, 2.31, 2.31]}, "guest_off_its_site_Å": 0.01, "largest_move_of_a_host_atom_Å": 0.21, "the_cell's_moment_μB": 0, "highest_filled_orbital": {"eV": 1.64, "percent_on_the_guest": 21}, "lowest_empty_orbital": {"eV": 6.95, "percent_on_the_guest": 31}}, "-2": {"nearest_atoms_Å": {"O": [2.28, 2.28, 2.28, 2.77, 2.77, 2.77]}, "guest_off_its_site_Å": 0.62, "largest_move_of_a_host_atom_Å": 0.38, "the_cell's_moment_μB": 0, "highest_filled_orbital": {"eV": 4.36, "percent_on_the_guest": 39}, "lowest_empty_orbital": {"eV": 7.55, "percent_on_the_guest": 0}}}}}, "structure": {"host": {"relaxed_in": "r²SCAN", "relaxed_by": "our DFT code", "cell": {"a": 9.834}, "sites": [["Sc", "8a", 0, 0, 0], ["Sc", "24d", 0.2859, 0, 0.25], ["O", "48e", 0.0955, 0.1415, 0.6312]], "starting_structure": "a measured one from the Crystallography Open Database"}, "defect_in_r²SCAN": {"supercell_vectors_Å": [[0.0, 0.0, -9.834], [0.0, 9.834, 0.0], [9.834, 0.0, 0.0]], "the_16_nearest_atoms_from_the_guest_by_charge_Å": {"+2": [["O", -0.92, 1.38, 1.27], ["O", 1.27, -0.93, 1.38], ["O", 1.39, 1.27, -0.93], ["O", -1.39, -1.28, 0.91], ["O", -1.28, 0.91, -1.39], ["O", 0.92, -1.39, -1.28], ["Sc", -2.15, 0.0, 2.52], ["Sc", -2.53, 2.14, -0.01], ["Sc", 0.01, 2.52, -2.16], ["Sc", -0.01, -2.53, 2.15], ["Sc", 2.52, -2.16, 0.0], ["Sc", 2.15, -0.01, -2.53], ["Sc", 0.03, 2.49, 2.83], ["Sc", 2.83, 0.02, 2.48], ["Sc", 2.49, 2.83, 0.02], ["Sc", -2.84, -0.04, -2.5]], "0": [["O", -1.08, 1.52, 1.36], ["O", 1.52, 1.36, -1.08], ["O", -1.35, 1.11, -1.51], ["O", 1.36, -1.08, 1.53], ["O", 1.11, -1.52, -1.35], ["O", -1.52, -1.35, 1.11], ["Sc", 2.18, -0.02, -2.5], ["Sc", -2.5, 2.18, -0.02], ["Sc", -0.02, -2.5, 2.18], ["Sc", 0.04, 2.52, -2.16], ["Sc", -2.16, 0.03, 2.52], ["Sc", 2.52, -2.16, 0.04], ["Sc", -2.82, 0.03, -2.47], ["Sc", 0.03, -2.47, -2.82], ["Sc", -2.47, -2.82, 0.03], ["Sc", 2.49, 2.84, 0.0]], "-2": [["O", 1.57, -1.28, -1.07], ["O", -1.29, -1.07, 1.57], ["O", -1.07, 1.57, -1.29], ["O", 1.69, -0.84, 1.88], ["O", 1.88, 1.69, -0.84], ["O", -0.85, 1.89, 1.7], ["Sc", 0.26, -2.06, -2.45], ["Sc", -2.07, -2.44, 0.26], ["Sc", -2.45, 0.26, -2.07], ["Sc", 0.31, -2.17, 2.52], ["Sc", 2.52, 0.31, -2.17], ["Sc", -2.18, 2.52, 0.31], ["Sc", 2.84, -1.83, 0.4], ["Sc", 0.4, 2.84, -1.84], ["Sc", -1.84, 0.4, 2.84], ["O", -0.98, -0.55, -3.27]]}}}, "notes": {"on all the methods": ["Charges from +2 to −2 were calculated, in a supercell of 80 atoms whose images lie 9.8 Å apart. There, at one mean-value k-point, away from Γ, VASP relaxed 51 defect structures with PBEsol, and then, with r²SCAN, the best at each charge that the defect held. A relaxation stops, often at its first step in the second functional, once it is predicted to gain under 4 meV more in the first or 8 meV in the second (16 after its first step), and that gain is counted. One that runs out of steps may have up to 50 meV left. The size correction (after Kumagai and Oba) uses a static permittivity of 15.6. Of the structures in PBEsol, 20 began from random distortions on the reported site, at charges of +2, +1, 0, −1 and −2. Where PBEsol left other forms near the best there, the lowest few were relaxed in r²SCAN too. Last, one in PBEsol began from the best structure of a nearby charge. That stage found no clearly lower state that is counted. Each of two sites of Sc had its own search through the charges. The numbers here are for the site Sc1, on which the defect costs least in r²SCAN, to within 0.05 eV, at a charge of 0.", "Spin–orbit coupling is left out, and could move a level in the 6p shell of Bi by half an eV or more, though hardly one in its 6s shell.", "The levels on the other site are only for information, and are from r²SCAN's energies in the first supercell, counted from HSE06's valence-band top. On Sc2 it costs 0.15 eV more in mid-gap, and has (+2/0) at 2.01 eV.", "Only the nearest neighbours are listed, so longer bonds may be left out.", "An element's sites are numbered in the order in which the structure lists them.", "Every value leaves out spin–orbit coupling, which in r²SCAN hardly changes the host's gap.", "The host was relaxed with its symmetry kept. On a coarser k-mesh that both codes took, VASP's gap with the supercell's PAW files differs from our DFT code's in HSE06 by −0.010 eV (−0.2%), and in DD-RSH-CAM by +0.015 eV (+0.2%).", "DD-RSH-CAM's share of exact exchange comes from the electronic permittivity in r²SCAN, and wasn't made self-consistent. Fitted to the screening in the random-phase approximation on r²SCAN's bands, its inverse range is 1.45 Å⁻¹.", "The search can still miss a lower structure. In 91 settled defects of a random sample, twelve further random starting structures at each charge that they held lowered the least energy at some Fermi level by over 0.1 eV in 11, in r²SCAN's first supercell. The median of those falls was 0.4 eV (17% of the gap), and the largest 1.9 eV. Counting unstable charges too, 27 of 424 states fell by over 0.1 eV. This record's values include no such further random structures.", "To scale any error here, 0.1 eV is 1.8% of this crystal's gap in HSE06. The tests and other runs of ours that the methods' notes cite mostly used earlier builds of the programs."], "on r²SCAN": ["Aligned by the mean electrostatic potential, HSE06's valence-band top lies 0.68 eV below r²SCAN's, and its conduction-band bottom 0.57 eV above r²SCAN's, whose gap is 4.45 eV with the supercell's settings. Unless it is said below, a deep level stays put while those edges move, so its depth changes by that edge's shift.", "With r²SCAN, VASP also relaxed the states that are stable or nearly so in a larger supercell, of 160 atoms whose images lie 13.9 Å apart, and corrected them likewise. That changed their energies by +0.02 eV at +2, +0.01 eV at +1, +0.01 eV at 0, −0.05 eV at −1 and −0.14 eV at −2. The results include those changes, while the structures and the relaxation that follows a capture are the first cell's. Any other charge takes the change of the nearest one that was repeated. Counting from the valence-band top, the first cell alone gave (+2/0) at 1.91 eV; (0/−2) at 4.96 eV.", "The level (+2/0) takes more than one electron at once, but there the charge +1 lies 0.07 eV higher, so near that a negative U isn't shown. The level (0/−2) takes more than one electron at once, but there the charge −1 lies 0.02 eV higher, so near that a negative U isn't shown.", "At a charge of +2, it has 6 O at 2.10 Å, where Sc had 6 O at 2.12 Å. At a charge of 0, it has 6 O at 2.31 Å, where Sc had 6 O at 2.12 Å. At a charge of −2, it has 6 O at 2.29 to 2.68 Å, where Sc had 6 O at 2.12 Å, and lies 0.6 Å off the site.", "Of that relaxation, 0.32 eV is the correction for the cell's size, mostly for the ions' polarisation beyond it. The motion and its forces are only those within the cell. By the forces that set off that motion, the phonons' mean energy is 76 meV, and so the Huang–Rhys factor is 16. That makes the band 0.72 eV wide at half its height in the cold, and 0.76 eV at 300 K. The two states' parabolas cross 1.2 eV up, which is the classical barrier to capture without light. Any error in HSE06's gap passes into these energies. That isn't among the levels above, since the state at a charge of +1 misses being stable by 0.07 eV where it comes nearest. In that state, with one unpaired electron and 89% of the atoms' spin on one Bi and six O, it has 6 O at 2.21 Å, where Sc had 6 O at 2.12 Å. Stiff modes rule the phonons' mean energy, so the Huang–Rhys factor is a lower bound. In our tests of an earlier version of this method in GaN, emission peaks were 0.15 to 0.9 eV too low, or 4 to 26% of its gap.", "O₂ is taken as no richer than at 1000 K and 1 bar, and all else is at 0 K. With the Fermi level less than 1.38 eV above the valence-band top, or less than 0.29 eV below the conduction-band bottom, its energy is below zero, so it would form until it had pushed the Fermi level back.", "HSE06 often makes so wide a gap too narrow, by a few tenths of an eV or, in the widest, by over 2 eV, so levels may lie further from one edge or both than is given, and one just inside the true gap may be missed. The edges' error also passes into the formation energies of charged states, and of those with a shallow or localised carrier.", "The chemical potentials rest on energies at 0 K in r²SCAN, by our DFT code, of the elements, the host and any competing phases, each relaxed within its symmetry and searched for lower magnetic states in small cells. Those phases were picked from lists of known and predicted crystals by earlier calculations and learned potentials' estimates, so one may have been missed. Unmeasured cells that seem to be only the host with a little of the guest weren't counted.", "The formation energy depends only on the difference between the two chemical potentials, and other pairs may give the same."], "on HSE06": ["Our DFT code then relaxed the perfect cell and five of the defect's structures in HSE06, on the same lattice. The perfect cell's atoms moved by up to 0.01 Å, which gained 0.01 eV, and the defect's structures were given the same moves beforehand. The valence-band top and the gap of 5.71 eV are HSE06's by our DFT code for the crystal's own cell, whose atoms were relaxed likewise, but on a k-mesh and with its symmetry kept. That widened the gap by 0.02 eV.", "At each structure's end our DFT code searched for a lower electronic state, with the net spin free. The atoms were held in that search, so it can miss a state that is lower only once they have moved. For the states that count it found none more than 0.03 eV lower.", "With r²SCAN, VASP also relaxed the states that are stable or nearly so in a larger supercell, of 160 atoms whose images lie 13.9 Å apart, and corrected them likewise. That changed their energies by +0.02 eV at +2, +0.01 eV at +1, +0.01 eV at 0, −0.05 eV at −1 and −0.14 eV at −2. HSE06 wasn't run in that cell, and its energies at those charges are given the same changes. Any other charge takes the change of the nearest one that was repeated.", "As the Fermi level rises through the gap, the defect's charge goes from +2 to 0, then −2. (+2/0) lies 2.06 eV above the valence-band top and 3.65 eV below the conduction-band bottom. It takes more than one electron at once (negative U), and there the charge +1 lies 0.18 eV higher. (0/−2) lies 4.94 eV above the valence-band top and 0.77 eV below the conduction-band bottom. It takes more than one electron at once, but there the charge −1 lies 0.04 eV higher, so near that a negative U isn't shown.", "Counting from the valence-band top, the study from r²SCAN's energies, in HSE06's gap of 5.69 eV on r²SCAN's structure, has (+2/0) at 1.90 eV; (0/−2) at 4.88 eV.", "At a charge of +2, it has 6 O at 2.08 Å, where Sc had 6 O at 2.12 Å. At a charge of 0, it has 6 O at 2.30 Å, where Sc had 6 O at 2.12 Å. At a charge of −2, it has 6 O at 2.28 to 2.75 Å, where Sc had 6 O at 2.12 Å, and lies 0.6 Å off the site.", "The defect's own relaxation in HSE06 gained 0.03 eV at +2, 0.01 eV at +1, 0.00 eV at 0, 0.01 eV at −1 and 0.03 eV at −2.", "The following capture's numbers are only for information, and aren't settled, since one of its two states isn't counted as stable. At a charge of +2 the defect can capture an electron from the conduction-band bottom, which frees 3.47 eV. The atoms then move, by 1.5 amu^½ Å in mass-weighted distance, and give 1.35 eV to phonons, so the emission peaks at 2.12 eV. Of that relaxation, 0.32 eV is the correction for the cell's size, mostly for the ions' polarisation beyond it. The motion and its forces are only those within the cell. By the forces that set off that motion, the phonons' mean energy is 76 meV, and so the Huang–Rhys factor is 18. That makes the band 0.75 eV wide at half its height in the cold, and 0.80 eV at 300 K. The two states' parabolas cross 0.83 eV up, which is the classical barrier to capture without light. Any error in HSE06's gap passes into these energies. This capture is at the level (+2/+1), 2.24 eV above the valence-band top and 3.47 eV below the conduction-band bottom. That isn't among the levels above, since the state at a charge of +1 misses being stable by 0.18 eV where it comes nearest. In that state, with one unpaired electron and 86% of the atoms' spin on one Bi and six O, it has 6 O at 2.20 Å, where Sc had 6 O at 2.12 Å.", "HSE06 often makes so wide a gap too narrow, by a few tenths of an eV or, in the widest, by over 2 eV, so levels may lie further from one edge or both than is given, and one just inside the true gap may be missed."], "on DD-RSH-CAM": ["Our DFT code then relaxed the perfect cell and five of the defect's structures in DD-RSH-CAM, on the same lattice. The perfect cell's atoms moved by up to 0.01 Å, which gained 0.05 eV, and the defect's structures were given the same moves beforehand. The valence-band top and the gap of 7.28 eV are DD-RSH-CAM's by our DFT code for the crystal's own cell, whose atoms were relaxed likewise, but on a k-mesh and with its symmetry kept. That widened the gap by 0.05 eV. DD-RSH-CAM's share of exact exchange falls from 100% at short range to 24% at long range, which is the inverse of the crystal's electronic permittivity, and is half way between at 0.3 Å.", "At each structure's end our DFT code searched for a lower electronic state, with the net spin free. The atoms were held in that search, so it can miss a state that is lower only once they have moved. For the states that count it found none more than 0.03 eV lower.", "With r²SCAN, VASP also relaxed the states that are stable or nearly so in a larger supercell, of 160 atoms whose images lie 13.9 Å apart, and corrected them likewise. That changed their energies by +0.02 eV at +2, +0.01 eV at +1, +0.01 eV at 0, −0.05 eV at −1 and −0.14 eV at −2. DD-RSH-CAM wasn't run in that cell, and its energies at those charges are given the same changes. Any other charge takes the change of the nearest one that was repeated.", "As the Fermi level rises through the gap, the defect's charge goes from +2 to 0, then −2. (+2/0) lies 2.99 eV above the valence-band top and 4.29 eV below the conduction-band bottom. It takes more than one electron at once (negative U), and there the charge +1 lies 0.21 eV higher. (0/−2) lies 5.84 eV above the valence-band top and 1.44 eV below the conduction-band bottom. It takes more than one electron at once, but there the charge −1 lies 0.01 eV higher, so near that a negative U isn't shown.", "Counting from the valence-band top, the study from r²SCAN's energies, in HSE06's gap of 5.7 eV, has (+2/0) at 1.90 eV; (0/−2) at 4.88 eV. That puts (+2/0) 3.79 eV and (0/−2) 0.81 eV below HSE06's conduction-band bottom.", "At a charge of +2, it has 6 O at 2.07 Å, where Sc had 6 O at 2.12 Å. At a charge of 0, it has 6 O at 2.30 Å, where Sc had 6 O at 2.12 Å. At a charge of −2, it has 6 O at 2.28 to 2.77 Å, where Sc had 6 O at 2.12 Å, and lies 0.6 Å off the site.", "The defect's own relaxation in DD-RSH-CAM gained 0.06 eV at +2, 0.02 eV at +1, 0.01 eV at 0, 0.03 eV at −1 and 0.07 eV at −2.", "The following capture's numbers are only for information, and aren't settled, since one of its two states isn't counted as stable. At a charge of +2 the defect can capture an electron from the conduction-band bottom, which frees 4.08 eV. The atoms then move, by 1.5 amu^½ Å in mass-weighted distance, and give 1.44 eV to phonons, so the emission peaks at 2.64 eV. Of that relaxation, 0.33 eV is the correction for the cell's size, mostly for the ions' polarisation beyond it. The motion and its forces are only those within the cell. By the forces that set off that motion, the phonons' mean energy is 77 meV, and so the Huang–Rhys factor is 19. That makes the band 0.79 eV wide at half its height in the cold, and 0.83 eV at 300 K. The two states' parabolas cross 1.2 eV up, which is the classical barrier to capture without light. Any error in DD-RSH-CAM's gap passes into these energies. This capture is at the level (+2/+1), 3.20 eV above the valence-band top and 4.08 eV below the conduction-band bottom. That isn't among the levels above, since the state at a charge of +1 misses being stable by 0.21 eV where it comes nearest. In that state, with one unpaired electron and 90% of the atoms' spin on one Bi and six O, it has 6 O at 2.19 Å, where Sc had 6 O at 2.12 Å.", "In our tests on oxides of Zn, Cd or main-group metals, DD-RSH-CAM's gap was usually wider than the measured one, in nine of them by 0.7 eV on average. So this gap may be too wide, and levels may lie nearer one edge or both than is given."]}, "run_times": ["HSE06 single point, with a search for lower states, in our DFT code (80 atoms): 18 s on one H200.", "HSE06 relaxation, with a search for lower states, in our DFT code (80 atoms): 15 s on one H200.", "HSE06 band edges of the host in our DFT code (40 atoms): 44 s on 16 vCPUs (AMD EPYC).", "HSE06 relaxation of the host's own cell in our DFT code (40 atoms): 368 s on 8 vCPUs (Intel Xeon).", "HSE06 band edges of the host in our DFT code (40 atoms): 79 s on 8 vCPUs (AMD EPYC).", "HSE06 relaxation, with a search for lower states, in our DFT code, 5 runs (80 atoms): 511 to 1,179 s each on 8 vCPUs (AMD EPYC, Intel Xeon).", "DD-RSH-CAM single point, with a search for lower states, in our DFT code, 2 runs (80 atoms): 509 to 717 s each on 8 vCPUs (AMD EPYC).", "DD-RSH-CAM relaxation, with a search for lower states, in our DFT code, 6 runs (80 atoms): 453 to 4,184 s each on 8 vCPUs (AMD EPYC, Intel Xeon).", "DD-RSH-CAM band edges of the host in our DFT code, 2 runs (40 atoms): 67 to 193 s each on 16 vCPUs (AMD EPYC, Intel Xeon).", "DD-RSH-CAM relaxation of the host's own cell in our DFT code (40 atoms): 847 s on 8 vCPUs (Intel Xeon).", "HSE06 single point, with a search for lower states, in our DFT code (80 atoms): 423 s on 8 vCPUs (AMD EPYC).", "HSE06 single point of a reference in our DFT code, 2 runs (2 atoms): 30 to 34 s each on 8 vCPUs (AMD EPYC).", "r²SCAN single point, with a search for lower states, in our DFT code, 4 runs (80 atoms): 44 to 106 s each on 8 vCPUs (AMD EPYC, Intel Xeon).", "r²SCAN single point of a reference in our DFT code, 2 runs (2 atoms): 5 to 11 s each on 8 vCPUs (AMD EPYC).", "G₀W₀ of the host in our DFT code (40 atoms): 17 s on 16 vCPUs (AMD EPYC).", "G₀W₀ of a doped supercell in our DFT code, 3 runs (80 atoms): 92 to 119 s each on 16 vCPUs (AMD EPYC, Intel Xeon)."]}